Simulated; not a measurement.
{"formula": "Y4AgBiS8", "space_group": "R3m", "property": "Bader charges", "method": {"name": "r²SCAN+rVV10, with Bader's analysis of the density", "program": "our DFT code", "known_error": "In our tests on over 100 crystals, our DFT code's and VASP's mean charges of an element differed by 0.01 e in the median, and by about 0.3 e at most, in perchlorates, where our DFT code's match a calculation with all the electrons."}, "notes": ["Sites are numbered by element in the order of the structure's list, and are given only where an element's atoms differ by 0.05 e or more.", "A Bader charge is not an oxidation state: in a salt it's usually smaller, and in an alloy it also counts how the atoms share the space.", "Our own script averages the atoms' charges, and gives any maximum of the density on a bond between two like atoms of a non-metal or metalloid to those atoms.", "The values leave out spin–orbit coupling.", "The remaining notes are on the crystal's structure and ground state.", "r²SCAN+rVV10 puts Cu's and Ag's filled d levels too high, so such a compound's gap is typically 0.6 to 1.1 eV too narrow, and can close.", "With spin–orbit coupling a gap in r²SCAN+rVV10 is usually too narrow, so it needn't be nearer the real one than the gap without."], "structure": {"cell": {"a": 7.982, "c": 19.795}, "sites": [["Ag", "3a", 0, 0, 0], ["Y", "3a", 0, 0, 0.2557], ["Y", "9b", 0.1708, 0.8292, 0.4626], ["Bi", "3a", 0, 0, 0.6383], ["S", "3a", 0, 0, 0.3885], ["S", "3a", 0, 0, 0.871], ["S", "9b", 0.1599, 0.8401, 0.7172], ["S", "9b", 0.1748, 0.8252, 0.2074]], "relaxed_in": "r²SCAN+rVV10", "starting_structure": "a calculated one from the Alexandria database"}, "values": {"mean_charges_e": {"Ag": 0.48, "Y": 2.04, "Bi": 1.38, "S": -1.25}, "charges_of_unlike_sites_e": {"S1": -1.39, "S2": -1.28, "S3": -1.14, "S4": -1.31}, "mean_basin_volumes_Å3": {"Ag": 24.2, "Y": 15.2, "Bi": 21.7, "S": 32.2}}, "ground_state": {"method": "r²SCAN+rVV10", "program": "our DFT code", "energy_above_hull_meV_per_atom": 63, "magnetic_order": "none"}, "run_times": {"this_property": ["Our DFT code, r²SCAN+rVV10 single point with Bader charges (14 atoms, 5×5×5 k-mesh): 32 s on 4 vCPUs (AMD EPYC)."]}}